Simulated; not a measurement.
{"formula": "SrSnSe2", "space_group": "Cm", "property": "orbital make-up of the electronic states", "method": {"name": "r²SCAN+rVV10, with Löwdin's projections of the states", "program": "our DFT code", "known_error": "In our tests on 61 crystals, our DFT code and VASP agreed within 0.05 eV on a centre and 1 point on a share nine times in ten, but another choice of orbitals often changes a share by 10 to 60% of itself, and typically moves a centre by 0.1 eV, or by 0.3 for an early metal's d and 0.7 for a metal's p."}, "notes": ["Our DFT code projects the states on free atoms' orbitals, made orthogonal by Löwdin's method, and our own script averages over energy, so counts and shares are approximate.", "A shell's centre is the mean energy of the middle 80% of its filled states, over all its element's atoms, and its marks are the means around their 10% and 90% points. Its count includes its share of the bonds, so a formally empty shell has one too.", "Energies are from the valence-band top, and states are counted down to −17 eV. A shell may have gaps between its marks, so its centre is a mean and needn't be a level. Weight in a distant band can pull a mark far out, and the centre too.", "The shares of the highest filled and the lowest empty state are means over any states that are degenerate with them. Those within 0.3 eV can differ, since a flatter band nearby can outweigh that state.", "The rest of the states lies in shells that aren't named, such as most elements' outer s, or in no orbital, as between the atoms. Most metals' empty p shells aren't projected on, so their neighbours' counts and shares take in part of that weight.", "The empty d shell of Sr is projected on for the shares, and not for the counts.", "The d shell of Sr is wide enough to take in part of the neighbours' states, so its weight in the filled states can be too high.", "These states are calculated without spin–orbit coupling, which would split Se 4p and Sn 5p."], "caution": "The crystal's structure or ground state is in some doubt; see the notes after the results.", "values": {"filled_shells": {"Sn 5s": {"electrons_per_atom": 1.9, "centre_eV": -6.17, "lower_mark_eV": -9.0, "upper_mark_eV": -1.1}, "Sn 5p": {"electrons_per_atom": 1.8, "centre_eV": null, "lower_mark_eV": null, "upper_mark_eV": -1.3}, "Se 4p": {"electrons_per_atom": 4.9, "centre_eV": -2.92, "lower_mark_eV": -4.8, "upper_mark_eV": -1.7}}, "shares_within_0.3_eV_of_the_valence_band_top_percent": {"Se 4p": 33, "Sn 5s": 31, "Sn 5p": 25, "Sr 4d": 7, "the rest": 4}, "shares_within_0.3_eV_of_the_conduction_band_bottom_percent": {"Sn 5p": 71, "Se 4p": 9, "Sn 5s": 3, "Sr 4d": 2, "the rest": 16}, "shares_of_the_highest_filled_state_percent": {"Sn 5s": 35, "Se 4p": 34, "Sn 5p": 21, "Sr 4d": 7, "the rest": 3}, "shares_of_the_lowest_empty_state_percent": {"Sn 5p": 73, "Se 4p": 7, "Sn 5s": 2, "Sr 4d": 2, "the rest": 16}}, "structure": {"cell": {"a": 6.189, "b": 6.137, "c": 6.192, "beta": 89.62}, "sites": [["Sr", "2a", 0, 0, 0], ["Sn", "2a", 0.4827, 0, 0.5201], ["Se", "2a", 0.0305, 0, 0.5023], ["Se", "2a", 0.4986, 0, 0.9703]], "relaxed_in": "r²SCAN+rVV10", "starting_structure": "a calculated one from the Alexandria database"}, "ground_state": {"method": "r²SCAN+rVV10", "program": "our DFT code", "energy_above_hull_meV_per_atom": 18, "magnetic_order": "none"}, "notes_on_the_results": {"notes": ["Part of Sn 5p lies far down, among the s bands, which pull its lower mark down to −11.5 eV, and can pull its centre too, which comes out at −4.01 eV, so neither is given as a value.", "The remaining notes are on the crystal's structure and ground state.", "At its size, the gap in r²SCAN+rVV10 is typically 20 to 40% too narrow, by our tests, and can be under half the real one."]}, "run_times": {"this_property": ["Our DFT code, r²SCAN+rVV10 single point with density of states, 2 runs (4 atoms, 245 k-points, 1,521-point k-mesh for the density of states): 16 to 20 s each on 16 vCPUs (AMD EPYC).", "Of these, the runs added for the analysis of the shells (methods run: r²SCAN+rVV10) used 5.3 vCPU-minutes.", "Of these, the runs added for the analysis of the band edges (methods run: r²SCAN+rVV10) used 4.3 vCPU-minutes.", "A calculation may also rest on runs that weren't added for it."]}}